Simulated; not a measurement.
{"material": "amorphous SiO₂/largely crystalline HfO₂ with an oxide layer of 75% Nb and 25% Sc", "family": "dipole layers between amorphous silica and largely crystalline hafnia", "design": {"dopant": "Sc", "codopant": "Nb", "share": 75}, "added_cations_1e14_per_cm2": {"Nb": 5.44, "Sc": 1.81}, "method": "Learned potentials made this structure. NEP89 quenched the two films, and PET-MAD relaxed them, and then, with every mass set to 25 u, melted the middle of the stack at 5000 K, held it at 3200 K for 4.5 ps, cooled it to 1400 K in 9 ps and then to 100 K, and relaxed it. r²SCAN at 500 eV (PAW, Γ point, dipole correction) then relaxed it for up to 12 steps, towards 0.12 eV/Å. Atoms tagged 0 stayed where the potentials put them, and those tagged 2 moved as one body. The undoped stacks' and crystalline oxides' values were calculated beforehand in the DFT code, with the same PAW files. A threshold shift is the vacuum step of a blank, which is the same stack with a layer of HfO₂, less this stack's.", "check_against_measurements": "This method missed its check: for six elements, differences between mean shifts were 0.32 V off, where 0.25 was allowed and predicting no change gives 0.44. That supports a large change's direction, and not its size. The other quantities are unchecked. No measured shift was compared for Nb. Measured with Sc alone, in other stacks: −0.05 V for a whole film of its oxide, with fixed charge taken out (Adachi et al., ECS Transactions 11(4), 157, 2007).", "limits": "There is no silicon channel, gate metal or fixed charge, and the layer was put at the interface by hand. The potentials have no explicit long-range electrostatics. PET-MAD's energies favour large dipoles more than r²SCAN's do, so it probably exaggerates differences between layers. The slab's free faces can set its gap. The melt's height is fixed by an assumed volume for each oxide, which the added thickness mostly repeats.", "note": "This is one small glass. Its step scatters from glass to glass by 0.6 to 1.2 V, depending on the layer, so only the mean of many is a prediction. A state's shares are as the DFT code divides it among the atoms, and another division would give other shares.", "zero_of_the_shifts": "The blank only adds HfO₂ to HfO₂, which should shift nothing, yet its vacuum step lies 0.26 ± 0.05 V from that of the stack with no layer, for an unknown cause. So the zero of these shifts is unsure by about that much, and those from the blank were mostly more negative than the measured ones. This layer's mean shift is negative from the blank and positive from the stack with no layer, so the calculation doesn't show which way it moves a threshold.", "threshold_shift_of_all_cells_V": {"mean": -0.205, "standard_error": 0.066, "cells": 126, "mean_from_the_stack_with_no_layer": 0.056}, "r2SCAN": {"vacuum_step_hafnia_less_silica_eV": -0.626, "slab_gap_eV": 2.921, "highest_filled_state_shares": {"O": 0.94, "Si": 0.0, "Hf": 0.04, "Nb": 0.01, "Sc": 0.01}, "lowest_empty_state_shares": {"O": 0.33, "Si": 0.01, "Hf": 0.02, "Nb": 0.63, "Sc": 0.01}, "threshold_shift_V": -1.301, "largest_force_left_eV_per_angstrom": 0.088, "dopants": {"Nb": {"effective_coordination_number": 4.89, "oxygen_bond_angstrom": 1.929, "share_of_its_oxygens_on_Si": 0.25, "share_of_its_oxygens_on_Hf": 0.5}, "Sc": {"effective_coordination_number": 3.59, "oxygen_bond_angstrom": 2.017, "share_of_its_oxygens_on_Si": 0.14, "share_of_its_oxygens_on_Hf": 0.29}}, "Si_O_Si_bridges": 44, "oxygens_on_one_Si": 8, "O_O_bonds": 0}, "structure_from_the_learned_potentials": {"cell_angstrom": [10.5, 10.5, 30.0], "elements": "O O O O Si O O Si Si Si O O Si O O O O Si Si O O O O O Si Si O Si O O O O O Si Si Si O Si Si Si Si O O O O O O Si O O O O O O O O O O Si Si Si O O Si O O Si O O O Si O O O O O Hf O O Hf O O O O Hf O O O O O O O Hf O Hf O Hf O O Hf O O Hf Hf Hf Hf O Hf Hf O O Hf O O Hf O O O O O O Hf Hf O Hf O O O O O Hf Hf Hf O O Hf O Hf O O Hf O O O O O O O O Nb Nb Sc O O O O O O O O O O O Nb O Nb Sc O Nb Nb", "tags": "10110100000110001001000101100101011111111000110110010101111011101001000121111222212212211111221112221112111221121212212121112112121222221221122211111111111111111111111111", "positions_angstrom": [[2.217, 6.114, 10.69], [8.428, 9.501, 7.646], [1.206, 2.581, 9.83], [4.082, 9.181, 12.234], [6.46, 1.243, 6.17], [7.816, 6.412, 11.621], [7.334, 5.438, 5.887], [0.918, 10.482, 6.684], [5.293, 10.36, 8.414], [8.407, 6.592, 6.345], [3.147, 2.494, 6.253], [10.191, 2.082, 12.063], [7.97, 8.06, 11.457], [2.041, 4.934, 6.223], [6.105, 4.55, 8.137], [6.341, 0.931, 7.762], [5.144, 10.204, 10.019], [0.314, 2.493, 8.497], [7.405, 8.448, 8.342], [2.709, 9.408, 9.903], [0.814, 1.424, 7.406], [8.409, 8.034, 5.515], [5.873, 8.886, 7.953], [4.609, 4.954, 10.509], [0.693, 5.272, 7.091], [7.14, 0.407, 12.163], [5.767, 1.209, 12.578], [3.574, 0.929, 6.298], [9.287, 2.164, 8.89], [6.006, 2.812, 9.69], [3.861, 0.274, 7.774], [7.0, 9.238, 12.097], [2.281, 0.068, 5.786], [1.148, 9.413, 9.517], [3.549, 7.993, 13.211], [10.101, 3.106, 13.368], [7.859, 9.189, 15.512], [0.849, 6.464, 9.884], [7.725, 2.511, 9.878], [8.84, 5.116, 11.403], [4.103, 9.112, 10.622], [7.872, 6.982, 7.837], [10.147, 10.115, 5.735], [5.003, 0.852, 5.5], [8.168, 0.585, 13.41], [0.499, 8.034, 10.042], [0.218, 3.897, 7.756], [2.522, 2.628, 13.299], [2.258, 1.723, 11.957], [9.927, 5.966, 6.32], [1.153, 6.205, 8.318], [4.455, 7.55, 10.274], [7.592, 0.254, 5.509], [3.978, 6.483, 12.61], [3.555, 4.084, 8.264], [7.696, 1.151, 10.807], [4.162, 7.989, 14.652], [9.341, 4.46, 12.816], [0.898, 1.593, 11.089], [6.264, 4.364, 6.505], [3.789, 6.245, 10.986], [0.549, 0.142, 10.416], [10.13, 5.638, 10.545], [4.898, 4.13, 9.177], [8.14, 3.92, 10.579], [6.743, 2.852, 6.055], [3.355, 4.049, 6.638], [1.18, 3.445, 13.682], [0.94, 9.397, 7.888], [4.732, 4.597, 5.949], [8.635, 9.6, 6.037], [7.788, 8.424, 9.904], [4.571, 9.574, 22.685], [10.028, 0.87, 16.598], [0.003, 2.713, 18.641], [3.224, 4.288, 20.855], [7.02, 5.593, 17.061], [7.34, 0.828, 24.444], [2.042, 9.572, 22.479], [0.8, 2.575, 24.067], [7.34, 7.83, 24.456], [1.462, 5.259, 18.388], [7.34, 4.323, 24.451], [4.897, 4.328, 24.493], [4.182, 0.815, 18.823], [4.896, 7.822, 24.496], [4.576, 2.577, 22.68], [8.494, 7.79, 20.832], [8.058, 0.855, 20.779], [5.998, 4.428, 20.434], [8.535, 4.34, 20.728], [10.427, 9.67, 14.586], [6.045, 2.575, 24.073], [9.818, 9.574, 22.688], [4.415, 4.235, 19.195], [10.46, 7.345, 17.211], [7.323, 2.717, 20.353], [4.898, 0.827, 24.496], [7.291, 6.083, 22.496], [6.044, 9.574, 24.077], [8.115, 8.94, 18.584], [2.948, 7.892, 20.773], [7.294, 9.489, 20.345], [0.795, 6.075, 24.069], [1.655, 2.532, 20.347], [1.851, 9.798, 20.416], [0.354, 9.246, 19.255], [3.457, 7.825, 22.964], [6.04, 6.076, 24.077], [0.081, 6.662, 14.646], [6.087, 6.483, 18.615], [8.704, 7.826, 22.978], [0.7, 0.892, 20.681], [7.29, 9.576, 22.491], [7.179, 6.176, 20.334], [4.574, 6.077, 22.677], [10.152, 4.329, 24.498], [7.997, 2.71, 18.406], [2.093, 7.828, 24.443], [5.684, 2.319, 19.11], [9.82, 6.078, 22.683], [2.027, 5.994, 20.322], [4.588, 8.003, 19.181], [3.272, 0.88, 20.775], [3.46, 4.326, 22.961], [5.93, 7.816, 20.688], [0.725, 4.275, 20.707], [2.047, 2.577, 22.479], [3.683, 6.145, 19.081], [2.093, 4.322, 24.436], [5.861, 8.524, 15.625], [3.462, 0.825, 22.962], [8.708, 4.327, 22.976], [10.153, 0.826, 24.496], [9.823, 2.579, 22.684], [0.798, 9.572, 24.068], [0.141, 6.659, 19.984], [8.71, 0.826, 22.973], [2.093, 0.823, 24.432], [4.851, 1.32, 16.937], [10.134, 4.686, 19.061], [2.044, 6.081, 22.483], [10.151, 7.823, 24.5], [7.295, 2.581, 22.49], [5.589, 3.025, 15.129], [5.44, 4.299, 17.354], [7.748, 3.874, 16.346], [3.087, 9.625, 18.785], [5.13, 8.594, 17.344], [4.933, 1.484, 14.28], [0.156, 8.111, 13.636], [1.106, 5.772, 16.419], [1.942, 8.124, 13.065], [9.399, 8.277, 12.219], [3.812, 3.592, 13.271], [9.514, 2.443, 14.716], [3.089, 2.629, 18.834], [3.041, 1.454, 14.351], [7.606, 1.337, 16.264], [8.488, 5.936, 18.579], [10.206, 4.357, 16.759], [2.88, 5.371, 15.57], [5.492, 10.372, 14.844], [9.722, 7.919, 18.777], [6.267, 6.486, 15.484], [8.848, 0.206, 15.166], [4.402, 5.039, 14.614], [5.566, 10.076, 19.577], [9.406, 2.634, 16.942], [6.322, 2.506, 17.069]]}, "structure_after_r2SCAN": {"cell_angstrom": [10.5, 10.5, 30.0], "elements": "O O O O Si O O Si Si Si O O Si O O O O Si Si O O O O O Si Si O Si O O O O O Si Si Si O Si Si Si Si O O O O O O Si O O O O O O O O O O Si Si Si O O Si O O Si O O O Si O O O O O Hf O O Hf O O O O Hf O O O O O O O Hf O Hf O Hf O O Hf O O Hf Hf Hf Hf O Hf Hf O O Hf O O Hf O O O O O O Hf Hf O Hf O O O O O Hf Hf Hf O O Hf O Hf O O Hf O O O O O O O O Nb Nb Sc O O O O O O O O O O O Nb O Nb Sc O Nb Nb", "tags": "10110100000110001001000101100101011111111000110110010101111011101001000121111222212212211111221112221112111221121212212121112112121222221221122211111111111111111111111111", "positions_angstrom": [[2.222, 6.115, 10.691], [8.428, 9.501, 7.646], [1.246, 2.582, 9.799], [4.112, 9.21, 12.206], [6.46, 1.243, 6.17], [7.815, 6.464, 11.612], [7.334, 5.438, 5.887], [0.918, 10.482, 6.684], [5.293, 10.36, 8.414], [8.407, 6.592, 6.345], [3.147, 2.494, 6.253], [10.217, 2.138, 12.001], [7.958, 8.119, 11.46], [2.041, 4.934, 6.223], [6.105, 4.55, 8.137], [6.341, 0.931, 7.762], [5.153, 10.222, 10.012], [0.314, 2.493, 8.497], [7.405, 8.448, 8.342], [2.722, 9.424, 9.88], [0.814, 1.424, 7.406], [8.409, 8.034, 5.515], [5.873, 8.886, 7.953], [4.612, 4.977, 10.494], [0.693, 5.272, 7.091], [7.121, 0.482, 12.177], [5.77, 1.308, 12.583], [3.574, 0.929, 6.298], [9.287, 2.164, 8.89], [5.992, 2.823, 9.686], [3.861, 0.274, 7.774], [6.993, 9.298, 12.111], [2.281, 0.068, 5.786], [1.16, 9.424, 9.515], [3.556, 8.034, 13.182], [10.162, 3.188, 13.277], [7.952, 9.294, 15.42], [0.859, 6.476, 9.882], [7.72, 2.533, 9.88], [8.824, 5.164, 11.369], [4.112, 9.128, 10.603], [7.872, 6.982, 7.837], [10.147, 10.115, 5.735], [5.003, 0.852, 5.5], [8.195, 0.694, 13.378], [0.517, 8.045, 10.042], [0.218, 3.897, 7.756], [2.566, 2.681, 13.245], [2.282, 1.716, 11.945], [9.927, 5.966, 6.32], [1.153, 6.205, 8.318], [4.454, 7.566, 10.241], [7.592, 0.254, 5.509], [4.016, 6.524, 12.589], [3.555, 4.084, 8.264], [7.687, 1.176, 10.796], [4.137, 8.094, 14.628], [9.338, 4.511, 12.773], [0.932, 1.608, 11.066], [6.264, 4.364, 6.505], [3.796, 6.269, 10.972], [0.565, 0.154, 10.407], [10.122, 5.664, 10.513], [4.898, 4.13, 9.177], [8.122, 3.966, 10.544], [6.743, 2.852, 6.055], [3.355, 4.049, 6.638], [1.238, 3.56, 13.542], [0.94, 9.397, 7.888], [4.732, 4.597, 5.949], [8.635, 9.6, 6.037], [7.766, 8.456, 9.902], [4.689, 9.836, 22.471], [10.12, 1.01, 16.536], [0.195, 2.926, 18.467], [3.347, 4.549, 20.628], [7.143, 5.816, 16.863], [7.458, 1.089, 24.231], [2.16, 9.834, 22.265], [0.918, 2.836, 23.853], [7.458, 8.092, 24.242], [1.56, 5.41, 18.229], [7.458, 4.585, 24.237], [5.015, 4.59, 24.279], [4.304, 1.054, 18.566], [5.014, 8.084, 24.282], [4.693, 2.838, 22.466], [8.61, 8.036, 20.607], [8.157, 1.114, 20.555], [6.107, 4.664, 20.206], [8.641, 4.601, 20.541], [10.522, 9.798, 14.505], [6.163, 2.836, 23.86], [9.936, 9.835, 22.474], [4.525, 4.514, 18.958], [10.648, 7.555, 17.062], [7.421, 2.973, 20.158], [5.016, 1.088, 24.282], [7.409, 6.345, 22.282], [6.162, 9.836, 23.863], [8.247, 9.192, 18.373], [3.075, 8.14, 20.563], [7.41, 9.75, 20.119], [0.913, 6.336, 23.856], [1.802, 2.787, 20.121], [1.992, 10.055, 20.206], [0.465, 9.432, 19.142], [3.575, 8.086, 22.751], [6.157, 6.337, 23.863], [0.076, 6.778, 14.564], [6.185, 6.68, 18.423], [8.822, 8.088, 22.764], [0.852, 1.147, 20.471], [7.408, 9.838, 22.278], [7.295, 6.426, 20.131], [4.692, 6.338, 22.463], [10.27, 4.59, 24.284], [8.188, 3.079, 18.261], [2.211, 8.089, 24.229], [5.846, 2.529, 18.849], [9.938, 6.34, 22.47], [2.122, 6.232, 20.119], [4.689, 8.24, 18.993], [3.422, 1.146, 20.534], [3.578, 4.587, 22.748], [6.054, 8.069, 20.473], [0.83, 4.5, 20.554], [2.165, 2.839, 22.265], [3.757, 6.401, 18.839], [2.211, 4.583, 24.222], [5.915, 8.666, 15.438], [3.58, 1.086, 22.748], [8.826, 4.588, 22.763], [10.271, 1.088, 24.282], [9.94, 2.84, 22.47], [0.916, 9.834, 23.855], [0.227, 6.835, 19.788], [8.828, 1.088, 22.76], [2.211, 1.084, 24.219], [4.947, 1.6, 16.635], [10.203, 4.881, 18.933], [2.162, 6.343, 22.269], [10.269, 8.084, 24.286], [7.413, 2.842, 22.276], [5.767, 3.23, 14.942], [5.553, 4.548, 17.123], [7.87, 4.085, 16.145], [3.202, 9.875, 18.555], [5.26, 8.805, 17.168], [4.945, 1.642, 14.312], [0.185, 8.22, 13.564], [1.249, 5.927, 16.292], [1.958, 8.139, 12.962], [9.397, 8.356, 12.18], [3.888, 3.598, 13.201], [9.621, 2.522, 14.638], [3.256, 2.888, 18.602], [3.042, 1.56, 14.361], [7.71, 1.492, 16.198], [8.607, 6.182, 18.374], [10.348, 4.508, 16.54], [2.999, 5.447, 15.44], [5.545, 10.485, 14.736], [9.835, 8.134, 18.59], [6.367, 6.635, 15.267], [8.94, 0.305, 15.101], [4.538, 5.097, 14.516], [5.684, 10.329, 19.347], [9.57, 2.808, 16.798], [6.491, 2.764, 16.879]]}, "run_times": ["melt and quench of 2 cells with the learned potential PET-MAD, 64 runs (170 atoms): 2,147 to 6,907 s each on 4 vCPUs (AMD EPYC, Intel Xeon).", "r²SCAN relaxation, 126 runs (170 atoms): 148 to 974 s each on 16 vCPUs (AMD EPYC, Intel Xeon).", "HSE06 single point, 4 runs (170 atoms): 543 to 800 s each on 16 vCPUs (AMD EPYC, Intel Xeon)."]}